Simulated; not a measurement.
{"formula": "Rb4Ge(P2Se6)2", "space_group": "Pca2_1", "property": "the gap and the moments in a hybrid functional", "method": {"name": "a hybrid functional, starting from the crystal as relaxed in r²SCAN+rVV10", "program": "dft", "settings": {"hybrid": "PBE0"}, "run_in": "PBE0", "as_run": ["The DFT code calculated the crystal as relaxed in r²SCAN+rVV10, with no atom moved, in PBE0, which has 25% exact exchange at every range, with the rest of exchange and correlation from PBE."], "in_general": "Bands and any moments are made self-consistent in the hybrid from the ground state's magnetic order, with atoms held and without spin–orbit coupling. The less a crystal screens, the more exact exchange it needs. In our tests against 125 nonmagnetic solids' measured gaps, HSE06 was mostly nearer where PBE0 gave under 5 eV, which averaged 0.5 too wide. PBE0 was nearer above. Beyond 6.5 eV both fell short. The DFT code gives the levels and the moments, and our own scripts find the band edges among them."}, "notes": ["The DFT code calculated the crystal as relaxed in r²SCAN+rVV10, with no atom moved, in PBE0, which has 25% exact exchange at every range, with the rest of exchange and correlation from PBE."], "structure": {"cell": {"a": 14.108, "b": 7.304, "c": 24.288}, "sites": [["Rb", "4a", 0.0272, 0.2055, 0], ["Rb", "4a", 0.1218, 0.3158, 0.4004], ["Rb", "4a", 0.1632, 0.6947, 0.1292], ["Rb", "4a", 0.1789, 0.6843, 0.7735], ["Ge", "4a", 0.0829, 0.1524, 0.6938], ["P", "4a", 0.0486, 0.7529, 0.3063], ["P", "4a", 0.0981, 0.1924, 0.8422], ["P", "4a", 0.1094, 0.3597, 0.5617], ["P", "4a", 0.2139, 0.1284, 0.5757], ["Se", "4a", 0.0153, 0.7312, 0.0193], ["Se", "4a", 0.0547, 0.9685, 0.237], ["Se", "4a", 0.0598, 0.4866, 0.2687], ["Se", "4a", 0.0701, 0.4455, 0.6505], ["Se", "4a", 0.0951, 0.9327, 0.8819], ["Se", "4a", 0.1164, 0.9285, 0.6259], ["Se", "4a", 0.1347, 0.4289, 0.8898], ["Se", "4a", 0.1489, 0.8207, 0.3684], ["Se", "4a", 0.1721, 0.2138, 0.1284], ["Se", "4a", 0.1872, 0.5803, 0.5251], ["Se", "4a", 0.1975, 0.1891, 0.7648], ["Se", "4a", 0.246, 0.0159, 0.4974]], "relaxed_in": "r²SCAN+rVV10", "starting_structure": "a measured one from the Crystallography Open Database"}, "values": {"band_gap_by_PBE0_in_eV": 2.94}, "notes_on_the_results": {"notes": ["Band gap (PBE0): 2.94 eV, direct, at Γ. The conduction bands are as low at a point near k = (0, 0.14, 0), to within 0.01 eV. r²SCAN+rVV10's own gap is 1.68 eV, and direct, at a point near k = (0, 0.25, 0). Here k is in the reciprocal axes of the conventional cell."]}, "run_times": {"this_calculation": ["PBE0 single point with band energies (84 atoms, 4 k-points, bands at 3 k-points): 18 min on 32 vCPUs (Intel Xeon)."]}}